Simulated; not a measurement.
{"formula": "CuAu4Al2", "space_group": "R-3m", "property": "orbital make-up of the electronic states", "method": {"name": "r²SCAN, with Löwdin's projections of the states", "program": "our DFT code", "known_error": "In our tests on 61 crystals, our DFT code and VASP agreed within 0.05 eV on a centre and 1 point on a share nine times in ten, but another choice of orbitals often changes a share by 10 to 60% of itself, and typically moves a centre by 0.1 eV, or by 0.3 for an early metal's d and 0.7 for a metal's p."}, "notes": ["Our DFT code projects the states on free atoms' orbitals, made orthogonal by Löwdin's method, and our own script averages over energy, so counts and shares are approximate.", "A shell's centre is the mean energy of the middle 80% of its filled states, over all its element's atoms, and its marks are the means around their 10% and 90% points. Its count includes its share of the bonds, so a formally empty shell has one too.", "Energies are from the Fermi level, and states are counted down to −12 eV, or −17 for Al 3p. A shell may have gaps between its marks, so its centre is a mean and needn't be a level. Weight in a distant band can pull a mark far out, and the centre too.", "Densities of states are of both spins, and are converged to about 5%, except beside narrow peaks and in dips. Those at the Fermi level are averaged over about 0.1 eV, so beside a steep edge they take in its tail.", "The rest of the states lies in shells that aren't named, such as most elements' outer s, or in no orbital, as between the atoms. Most metals' empty p shells aren't projected on, so their neighbours' counts and shares take in part of that weight.", "These states are calculated without spin–orbit coupling, which would split Au 5d."], "structure": {"cell": {"a": 4.355, "c": 21.025}, "sites": [["Cu", "3a", 0, 0, 0], ["Au", "6c", 0, 0, 0.1288], ["Au", "6c", 0, 0, 0.382], ["Al", "6c", 0, 0, 0.2523]], "relaxed_in": "r²SCAN", "starting_structure": "a calculated one from the Alexandria database"}, "values": {"filled_shells": {"Cu 3d": {"electrons_per_atom": 9.8, "centre_eV": -2.92, "lower_mark_eV": -4.9, "upper_mark_eV": -2.3}, "Au 5d": {"electrons_per_atom": 9.7, "centre_eV": -5.3, "lower_mark_eV": -6.9, "upper_mark_eV": -3.4}, "Al 3p": {"electrons_per_atom": 2.6, "centre_eV": -4.3, "lower_mark_eV": -7.8, "upper_mark_eV": -0.7}}, "states_at_the_fermi_level_per_eV_per_atom": 0.23, "mean_states_per_eV_per_atom_in_ranges_from_the_fermi_level": {"−1.5 to 0 eV": 0.31, "−0.3 to 0 eV": 0.24, "0 to 0.3 eV": 0.24, "0 to 1.5 eV": 0.26}, "shares_at_the_fermi_level_percent": {"Al 3p": 39, "Au 5d": 18, "Cu 3d": 5, "the rest": 38}, "states_at_the_fermi_level_per_eV_per_atom_of_its_element": {"Cu 3d": 0.089, "Au 5d": 0.072, "Al 3p": 0.32}}, "ground_state": {"method": "r²SCAN", "program": "our DFT code", "energy_above_hull_meV_per_atom": 0, "magnetic_order": "none"}, "notes_on_the_results": {"notes": ["Within 1.5 eV of the Fermi level the density of states, per eV and atom and averaged over about 0.1 eV, is highest (0.37) at −1.40 eV. Within 1.5 eV of the Fermi level it is lowest (0.22) at −0.05 eV."]}, "run_times": {"this_property": ["Our DFT code, r²SCAN single point with density of states (7 atoms, 10×10×10 k-mesh, 18×18×18 k-mesh for the density of states): 22 s on 16 vCPUs (AMD EPYC)."]}}